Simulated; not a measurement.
{"formula": "ScRu4B4", "space_group": "I4_1/acd", "property": "Mössbauer parameters", "of": {"nucleus": "99Ru"}, "method": {"name": "r²SCAN", "program": "dft", "known_error": "In our tests its isomer shifts missed 11 measured ones by 0.06 mm/s on average, of a range of 1.9."}, "notes": ["The parameters are for atoms at rest. Velocities are for the γ ray of 89.4 keV. The coupling is eQVzz, for the excited level's tabulated quadrupole moment Q of +231 mb (Stone, IAEA, INDC(NDS)-0833, 2021).", "The isomer shift is against Ru metal, from the density at the nucleus by a straight line that is fitted to the measured shifts of 11 sites. Four of those are complex ions, which we calculated in salts of our own choice. We haven't compared this nucleus's calculated couplings with measured ones."], "structure": {"origin_choice": 2, "cell": {"a": 7.345, "c": 14.906}, "sites": [["Sc", "8b", 0, 0.25, 0.125], ["Ru", "32g", 0.1145, 0.0961, 0.4365], ["B", "32g", 0.1362, 0.0812, 0.2939]], "relaxed_in": "r²SCAN", "starting_structure": "a calculated one from the Materials Project"}, "values": {"sites": {"Ru": {"isomer_shift_mm_per_s": -0.2, "quadrupole_coupling_mm_per_s": -0.48, "Vzz_1e21_V_per_m2": -6.18, "asymmetry": 0.7, "Vzz_axis": "towards a neighbouring B"}}}, "ground_state": {"method": "r²SCAN", "program": "dft", "energy_above_hull_meV_per_atom": 61, "magnetic_order": "none"}, "notes_on_the_results": {"notes": ["By Löwdin's projections, Ru's d orbitals hold 7.23 electrons, and dxy + dx²−y² − (dxz + dyz)/2 − dz² is +0.09, with z along the axis of Vzz. These counts move charge from anions to cations, so they compare only between sites with like neighbours, and to about 0.03 electron. A positive imbalance makes Vzz more positive, but uneven p orbitals, which aren't counted, often outweigh it."]}, "run_times": {"this_property": ["r²SCAN single point with electric field gradients, 2 runs (36 atoms): 12 s (147 k-points) and 17 s (245 k-points) on 16 vCPUs (AMD EPYC).", "r²SCAN single point (36 atoms, 245 k-points): 26 s on 16 vCPUs (AMD EPYC).", "Together these used 15 vCPU-minutes."]}}